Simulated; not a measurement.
{"material": "monolayer MoSSe (S side down) on Ti₃C₂Cl₂", "family": "contacts to monolayer semiconductors", "design": {"channel": "S-down-MoSSe", "contact": "Ti3C2Cl2", "face": null}, "system": "monolayer MoSSe (S side down) on Ti₃C₂Cl₂", "channel": "MoSSe (S side down)", "contact": "Ti₃C₂Cl₂", "contact_structure": "chlorine-ended MXene", "contact_face": "(0001)", "method": "One unstrained sheet on a slab of the contact, relaxed in r²SCAN+rVV10 by our DFT code, with 0.1 eV of Gaussian smearing, from a structure that the learned potential PET-MAD had chosen and relaxed. The free sheet's HSE06 band edges, with spin–orbit shifts from r²SCAN in VASP, are placed by the electrostatic potential at the sheet's innermost atoms. The values are the cells' weighted mean.", "check_against_measurements": {"summary": "Against published spectra of 18 monolayers on clean conductors (such as those of Bruix et al.), hole barriers were 0.20 eV off (root mean square, and 0.64 at worst), and the change from one channel to another 0.13 eV off, while three monolayer transistors' electron barriers (Xing et al. and Liu et al.) were 0.16 to 0.63 eV under the calculated ones. The change from one contact to another is much less sure: in those spectra it was 0.23 eV off, no better than predicting no change (0.20), and in devices, mostly of thicker flakes that were calculated as one sheet, it was 0.34 eV off against 0.42, a gain that rests on one laboratory's series, with only 5 of 14 large calculated changes measured at half their size or more. One more measured contact gave no result, as its relaxation didn't settle. A later comparison, with one spectrum each of MoSSe, WSSe, PtTe₂, phosphorene, arsenene and PbI₂ (such as that of Sakano et al.), was worse: their hole barriers were 0.38 eV off (0.73 for phosphorene), and a change of channel 0.41 eV, against 0.73 for predicting none. Beyond those, only the dichalcogenides of Mo and W, PtSe₂, InSe and GaSe were compared. The other properties, the metallic compounds and most of the other contacts weren't.", "properties": {"electron barrier": {"bar": "missed, with an error of 0.23 eV in a change of contact in spectra, against 0.20 for predicting no change, though it met the bar in devices and, over all the spectra, for a change of channel", "least_change_taken_as_resolved": "0.45 eV"}, "hole barrier": {"bar": "missed, with an error of 0.23 eV in a change of contact in spectra, against 0.20 for predicting no change, though it met the bar in devices and, over all the spectra, for a change of channel", "least_change_taken_as_resolved": "0.45 eV"}}, "failed": {"a barrier's change between two contacts, against spectra": "an error in a change of 0.23 eV, against a bar of 0.40 and 0.20 for predicting no change, though it beat that against devices"}}, "limits": "This is an ideal, clean and static contact to an undoped sheet, unlike a metal that is evaporated straight onto one. The free sheet's edges are moved rigidly, which leaves out the contact's screening of the gap and the mixing of their states. Barriers read from transistors can be far lower. Only pure Fe, Co and Ni have spin, and no charge density wave is looked for, though a contact's free top layer can relax into one. The sheet can shift one thin slab's work function by up to about 0.3 eV.", "notes": ["its edges are moved with the potential at its middle, so once carriers enter a band that lies on one side, the barriers can be off by about 0.3 eV"], "definitions": "The electron barrier is the sheet's conduction edge less the Fermi level, and the hole barrier the Fermi level less its valence edge. The spacing is between the two facing planes of atoms. The work of separation parts the two without letting either relax.", "free_sheet": {"structure": "Janus 2H", "lattice_A": [3.237, 3.237], "ionisation_energy_eV": 6.376, "electron_affinity_eV": 4.429}, "values": {"electron_barrier_eV": 0.321, "hole_barrier_eV": 1.626, "work_function_of_slab_underside_eV": 4.535, "vacuum_level_change_on_adding_sheet_eV": -0.52, "rigid_work_of_separation_J_per_m2": 0.289, "spacing_between_outer_planes_A": 3.251}, "cells": [{"contact_thickness": "1 layer", "contact_strains": [0.02, 0.02], "area_A2": 9.07, "weight": 0.5, "values": {"electron_barrier_eV": 0.422, "hole_barrier_eV": 1.525, "work_function_of_slab_underside_eV": 4.672, "vacuum_level_change_on_adding_sheet_eV": -0.554, "rigid_work_of_separation_J_per_m2": 0.3, "spacing_between_outer_planes_A": 3.151}, "largest_force_eV_per_A": 0.002, "structure_from_learned_potential": {"cell_A": [[3.237, 0.0, 0.0], [-1.618, 2.803, 0.0], [0.0, 0.0, 28.377]], "symbols": ["Mo", "S", "Se", "Cl", "Ti", "C", "Ti", "C", "Ti", "Cl"], "positions_A": [[0.001, 1.861, 19.695], [0.002, 3.73, 18.166], [0.001, 3.73, 21.377], [-0.003, -0.002, 14.928], [-0.001, 1.869, 13.248], [1.617, 0.933, 12.228], [-0.001, 0.001, 10.966], [0.0, 1.869, 9.703], [1.618, 0.934, 8.681], [0.0, 0.0, 7.0]]}, "structure_after_dft": {"cell_A": [[3.237, 0.0, 0.0], [-1.618, 2.803, 0.0], [0.0, 0.0, 28.377]], "symbols": ["Mo", "S", "Se", "Cl", "Ti", "C", "Ti", "C", "Ti", "Cl"], "positions_A": [[0.002, 1.864, 19.614], [0.003, 3.733, 18.092], [0.002, 3.733, 21.305], [0.0, -0.0, 14.941], [0.0, 1.869, 13.262], [1.618, 0.934, 12.257], [0.0, -0.0, 10.998], [0.0, 1.869, 9.738], [1.618, 0.934, 8.734], [0.0, 0.0, 7.053]]}}, {"contact_thickness": "1 layer", "contact_strains": [-0.02, -0.02], "area_A2": 108.87, "weight": 0.5, "values": {"electron_barrier_eV": 0.22, "hole_barrier_eV": 1.727, "work_function_of_slab_underside_eV": 4.398, "vacuum_level_change_on_adding_sheet_eV": -0.485, "rigid_work_of_separation_J_per_m2": 0.278, "spacing_between_outer_planes_A": 3.351}, "largest_force_eV_per_A": 0.004, "structure_from_learned_potential": {"cell_A": [[0.0, 11.212, 0.0], [-9.71, -5.606, 0.0], [0.0, 0.0, 28.742]], "symbols": ["Mo", "S", "Se", "Mo", "S", "Se", "Mo", "S", "Se", "Mo", "S", "Se", "Mo", "S", "Se", "Mo", "S", "Se", "Mo", "S", "Se", "Mo", "S", "Se", "Mo", "S", "Se", "Mo", "S", "Se", "Mo", "S", "Se", "Mo", "S", "Se", "Cl", "Cl", "Cl", "Cl", "Cl", "Cl", "Cl", "Cl", "Cl", "Cl", "Cl", "Cl", "Cl", "Ti", "Ti", "Ti", "Ti", "Ti", "Ti", "Ti", "Ti", "Ti", "Ti", "Ti", "Ti", "Ti", "C", "C", "C", "C", "C", "C", "C", "C", "C", "C", "C", "C", "C", "Ti", "Ti", "Ti", "Ti", "Ti", "Ti", "Ti", "Ti", "Ti", "Ti", "Ti", "Ti", "Ti", "C", "C", "C", "C", "C", "C", "C", "C", "C", "C", "C", "C", "C", "Ti", "Ti", "Ti", "Ti", "Ti", "Ti", "Ti", "Ti", "Ti", "Ti", "Ti", "Ti", "Ti", "Cl", "Cl", "Cl", "Cl", "Cl", "Cl", "Cl", "Cl", "Cl", "Cl", "Cl", "Cl", "Cl"], "positions_A": [[-9.8, 4.39, 20.061], [-9.804, 6.263, 18.534], [-9.802, 6.259, 21.742], [-6.565, 4.388, 20.059], [-6.564, 6.258, 18.528], [-6.565, 6.257, 21.74], [-8.183, 7.192, 20.058], [-8.184, 9.06, 18.525], [-8.184, 9.061, 21.737], [-9.803, 9.994, 20.055], [-9.799, 11.864, 18.526], [-9.8, 11.862, 21.737], [-4.946, 7.188, 20.059], [-4.942, 9.053, 18.531], [-4.948, 9.057, 21.74], [-6.565, 9.991, 20.056], [-6.564, 11.859, 18.527], [-6.567, 11.86, 21.738], [-8.183, 12.797, 20.055], [-8.18, 14.671, 18.529], [-8.182, 14.665, 21.74], [-1.708, 7.189, 20.058], [-1.703, 9.062, 18.535], [-1.708, 9.058, 21.742], [-3.328, 9.99, 20.062], [-3.332, 11.859, 18.537], [-3.331, 11.862, 21.742], [-4.95, 12.795, 20.06], [-4.95, 14.664, 18.529], [-4.948, 14.665, 21.741], [-1.713, 12.798, 20.061], [-1.716, 14.667, 18.53], [-1.71, 14.668, 21.74], [-3.331, 15.599, 20.059], [-3.326, 17.467, 18.528], [-3.327, 17.468, 21.74], [-0.001, -0.008, 15.128], [-0.741, 3.015, 15.136], [-2.983, 0.866, 15.124], [-5.231, -1.284, 15.133], [-7.47, -3.451, 15.139], [-1.498, 6.037, 15.14], [-3.731, 3.884, 15.137], [-5.973, 1.73, 15.136], [-8.217, -0.429, 15.14], [-2.25, 9.058, 15.126], [-4.487, 6.904, 15.137], [-6.723, 4.741, 15.138], [-8.969, 2.585, 15.136], [-8.465, 4.312, 13.42], [-9.211, -3.88, 13.42], [-1.743, -0.43, 13.415], [-3.987, 8.628, 13.419], [-6.226, 6.47, 13.423], [-0.249, 4.746, 13.423], [-2.488, 2.591, 13.419], [-4.731, 0.435, 13.419], [-6.973, -1.723, 13.422], [-0.998, 7.763, 13.42], [-3.238, 5.609, 13.423], [-5.477, 3.452, 13.422], [-7.718, 1.296, 13.422], [-0.498, 9.485, 12.356], [-1.244, 1.294, 12.355], [-3.488, -0.862, 12.355], [-5.729, -3.019, 12.358], [-7.967, 6.036, 12.358], [-1.991, 4.314, 12.358], [-4.232, 2.158, 12.357], [-6.475, 0.0, 12.358], [-8.715, -2.156, 12.358], [-2.741, 7.331, 12.357], [-4.98, 5.175, 12.358], [-7.22, 3.017, 12.358], [-9.461, 0.862, 12.358], [0.0, 0.001, 11.069], [-0.747, 3.021, 11.07], [-2.988, 0.865, 11.069], [-5.23, -1.292, 11.07], [-7.47, -3.448, 11.07], [-1.494, 6.039, 11.07], [-3.735, 3.884, 11.07], [-5.976, 1.727, 11.07], [-8.217, -0.43, 11.071], [-2.242, 9.057, 11.069], [-4.483, 6.901, 11.07], [-6.722, 4.745, 11.07], [-8.963, 2.588, 11.07], [-8.465, 4.312, 9.782], [-9.212, -3.881, 9.782], [-1.743, -0.431, 9.782], [-3.984, 8.625, 9.782], [-6.224, 6.468, 9.782], [-0.249, 4.744, 9.782], [-2.49, 2.587, 9.782], [-4.73, 0.431, 9.782], [-6.971, -1.725, 9.782], [-0.996, 7.762, 9.782], [-3.237, 5.606, 9.782], [-5.477, 3.45, 9.782], [-7.718, 1.294, 9.782], [-0.498, 9.487, 8.718], [-1.245, 1.294, 8.718], [-3.486, -0.862, 8.718], [-5.726, -3.019, 8.718], [-7.967, 6.037, 8.718], [-1.992, 4.312, 8.718], [-4.232, 2.156, 8.718], [-6.473, 0.0, 8.718], [-8.714, -2.156, 8.718], [-2.739, 7.331, 8.718], [-4.98, 5.175, 8.718], [-7.22, 3.019, 8.718], [-9.461, 0.862, 8.718], [0.0, 0.0, 7.0], [-0.747, 3.019, 7.0], [-2.988, 0.862, 7.0], [-5.228, -1.294, 7.0], [-7.469, -3.45, 7.0], [-1.494, 6.037, 7.0], [-3.735, 3.881, 7.0], [-5.975, 1.725, 7.0], [-8.216, -0.431, 7.0], [-2.241, 9.056, 7.0], [-4.482, 6.9, 7.0], [-6.722, 4.744, 7.0], [-8.963, 2.587, 7.0]]}, "structure_after_dft": {"cell_A": [[0.0, 11.212, 0.0], [-9.71, -5.606, 0.0], [0.0, 0.0, 28.742]], "symbols": ["Mo", "S", "Se", "Mo", "S", "Se", "Mo", "S", "Se", "Mo", "S", "Se", "Mo", "S", "Se", "Mo", "S", "Se", "Mo", "S", "Se", "Mo", "S", "Se", "Mo", "S", "Se", "Mo", "S", "Se", "Mo", "S", "Se", "Mo", "S", "Se", "Cl", "Cl", "Cl", "Cl", "Cl", "Cl", "Cl", "Cl", "Cl", "Cl", "Cl", "Cl", "Cl", "Ti", "Ti", "Ti", "Ti", "Ti", "Ti", "Ti", "Ti", "Ti", "Ti", "Ti", "Ti", "Ti", "C", "C", "C", "C", "C", "C", "C", "C", "C", "C", "C", "C", "C", "Ti", "Ti", "Ti", "Ti", "Ti", "Ti", "Ti", "Ti", "Ti", "Ti", "Ti", "Ti", "Ti", "C", "C", "C", "C", "C", "C", "C", "C", "C", "C", "C", "C", "C", "Ti", "Ti", "Ti", "Ti", "Ti", "Ti", "Ti", "Ti", "Ti", "Ti", "Ti", "Ti", "Ti", "Cl", "Cl", "Cl", "Cl", "Cl", "Cl", "Cl", "Cl", "Cl", "Cl", "Cl", "Cl", "Cl"], "positions_A": [[-9.798, 4.392, 19.999], [-9.802, 6.264, 18.479], [-9.799, 6.261, 21.688], [-6.563, 4.391, 19.995], [-6.562, 6.26, 18.469], [-6.563, 6.259, 21.686], [-8.18, 7.195, 19.995], [-8.182, 9.061, 18.467], [-8.183, 9.063, 21.683], [-9.801, 9.996, 19.99], [-9.798, 11.866, 18.467], [-9.798, 11.863, 21.682], [-4.943, 7.19, 19.996], [-4.94, 9.055, 18.475], [-4.947, 9.058, 21.687], [-6.563, 9.993, 19.992], [-6.563, 11.861, 18.47], [-6.566, 11.862, 21.684], [-8.181, 12.799, 19.991], [-8.18, 14.674, 18.472], [-8.18, 14.666, 21.685], [-1.706, 7.191, 19.995], [-1.703, 9.063, 18.48], [-1.705, 9.059, 21.689], [-3.326, 9.993, 20.001], [-3.33, 11.86, 18.482], [-3.329, 11.864, 21.69], [-4.948, 12.797, 19.997], [-4.949, 14.665, 18.471], [-4.947, 14.667, 21.686], [-1.711, 12.8, 20.0], [-1.715, 14.666, 18.472], [-1.709, 14.67, 21.685], [-3.329, 15.6, 19.995], [-3.325, 17.468, 18.47], [-3.325, 17.469, 21.686], [-0.0, -0.009, 15.113], [-0.741, 3.014, 15.121], [-2.982, 0.865, 15.108], [-5.23, -1.286, 15.118], [-7.469, -3.453, 15.126], [-1.498, 6.037, 15.126], [-3.729, 3.883, 15.125], [-5.971, 1.73, 15.124], [-8.216, -0.43, 15.129], [-2.248, 9.057, 15.11], [-4.486, 6.903, 15.126], [-6.722, 4.74, 15.128], [-8.968, 2.584, 15.123], [-8.465, 4.31, 13.406], [-9.211, -3.882, 13.405], [-1.743, -0.432, 13.4], [-3.986, 8.625, 13.404], [-6.225, 6.468, 13.408], [-0.249, 4.744, 13.408], [-2.488, 2.589, 13.404], [-4.73, 0.433, 13.403], [-6.972, -1.725, 13.408], [-0.997, 7.762, 13.405], [-3.237, 5.607, 13.408], [-5.476, 3.45, 13.408], [-7.718, 1.293, 13.408], [-0.497, 9.485, 12.362], [-1.244, 1.294, 12.361], [-3.487, -0.862, 12.36], [-5.729, -3.019, 12.364], [-7.967, 6.036, 12.364], [-1.991, 4.314, 12.364], [-4.232, 2.158, 12.363], [-6.474, 0.0, 12.364], [-8.714, -2.156, 12.365], [-2.74, 7.331, 12.363], [-4.98, 5.175, 12.366], [-7.219, 3.017, 12.365], [-9.46, 0.862, 12.365], [0.001, -0.0, 11.088], [-0.746, 3.019, 11.088], [-2.988, 0.863, 11.087], [-5.23, -1.294, 11.088], [-7.469, -3.45, 11.089], [-1.494, 6.037, 11.089], [-3.734, 3.882, 11.089], [-5.976, 1.725, 11.089], [-8.216, -0.431, 11.089], [-2.241, 9.055, 11.087], [-4.482, 6.9, 11.089], [-6.722, 4.743, 11.089], [-8.963, 2.587, 11.089], [-8.465, 4.312, 9.813], [-9.212, -3.881, 9.813], [-1.743, -0.431, 9.813], [-3.984, 8.625, 9.813], [-6.224, 6.468, 9.813], [-0.249, 4.744, 9.813], [-2.49, 2.587, 9.813], [-4.73, 0.431, 9.813], [-6.971, -1.725, 9.813], [-0.996, 7.762, 9.813], [-3.237, 5.606, 9.813], [-5.477, 3.45, 9.813], [-7.718, 1.294, 9.813], [-0.498, 9.487, 8.772], [-1.245, 1.294, 8.772], [-3.486, -0.862, 8.772], [-5.726, -3.019, 8.772], [-7.967, 6.037, 8.772], [-1.992, 4.312, 8.772], [-4.232, 2.156, 8.772], [-6.473, 0.0, 8.772], [-8.714, -2.156, 8.772], [-2.739, 7.331, 8.772], [-4.98, 5.175, 8.772], [-7.22, 3.019, 8.772], [-9.461, 0.862, 8.772], [0.0, 0.0, 7.054], [-0.747, 3.019, 7.054], [-2.988, 0.862, 7.054], [-5.228, -1.294, 7.054], [-7.469, -3.45, 7.054], [-1.494, 6.037, 7.054], [-3.735, 3.881, 7.054], [-5.975, 1.725, 7.054], [-8.216, -0.431, 7.054], [-2.241, 9.056, 7.054], [-4.482, 6.9, 7.054], [-6.722, 4.744, 7.054], [-8.963, 2.587, 7.054]]}}], "notes_on_the_results": {"notes": ["the sheet is polar, so its ionisation energy and affinity are those of the side that faces the contact; on the free sheet's far side the vacuum level differs from that side's by −0.74 eV, in r²SCAN"]}, "run_times": ["starting structure from the learned potential PET-MAD, 2 runs (10 to 127 atoms): 21 to 39 s each on 16 vCPUs (Intel Xeon).", "r²SCAN+rVV10 relaxation in our DFT code (10 atoms): 30 s on 16 vCPUs (AMD EPYC).", "r²SCAN+rVV10 single point in our DFT code (10 atoms): 26 s on 16 vCPUs (Intel Xeon).", "r²SCAN+rVV10 single points on the whole and its two parts in our DFT code (10 atoms): 23 s on 16 vCPUs (AMD EPYC).", "r²SCAN+rVV10 relaxation in our DFT code (127 atoms): 335 s on 60 vCPUs (AMD EPYC).", "r²SCAN+rVV10 single point in our DFT code (127 atoms): 226 s on 60 vCPUs (AMD EPYC).", "r²SCAN+rVV10 single points on the whole and its two parts in our DFT code (127 atoms): 155 s on 60 vCPUs (AMD EPYC)."]}